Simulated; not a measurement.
{"title": "SiH₃* + H* → SiH₂* + H₂(g), at two bonded surface atoms (Al–H and N–SiH₃) on AlN(10-10)", "sort": "elimination from an adsorbed fragment", "process": "epitaxy on AlN from the vapour, or its doping, pretreatment or contamination", "equation": "SiH₃* + H* → SiH₂* + H₂(g)", "surface": "AlN(10-10): the unreconstructed m-plane. It is clean but for the reacting site. The site is two bonded surface atoms (Al and N), of which the first bears H and the second SiH₃. In the equation, * marks a group on the surface.", "series": [{"series": "elimination from an adsorbed fragment, as the reaction changes (crystal: AlN; face: (10-10); cover of the other sites: none; site: two bonded surface atoms; group's atom: the anion)", "what_changes": "the reaction", "here": "SiH₃* + H* → SiH₂* + H₂(g), at two bonded surface atoms (Al–H and N–SiH₃)"}, {"series": "elimination from an adsorbed fragment, as the crystal changes (reaction: SiH₃* + H* → SiH₂* + H₂(g); face: (10-10); cover of the other sites: none; site: two bonded surface atoms; group's atom: the anion)", "what_changes": "the crystal", "here": "AlN, at two bonded surface atoms (Al–H and N–SiH₃)"}], "method": {"slab": "The slab has 6 atomic layers, and was built at the bulk's r²SCAN+rVV10 lattice constants. Its lowest two layers are held, as is the underside's ending of H. The top's reconstruction and cover were chosen, and weren't tested against others. For this record DFT relaxed all but the 48 held atoms of the slab's 117 (Al₄₈SiN₄₈H₂₀), in a periodic cell of 12.42 by 9.95 Å at 90° (1.23 nm²) that is 22.5 Å high. Any DFT that went into making the slab beforehand, as for its lattice constants, was done in our DFT code, another plane-wave PAW code.", "dft": "Plane-wave PAW DFT in VASP 6.6.1, with a cutoff of 500 eV, a 2×2 mesh of k-points shifted from Γ by 0.5 and 0.5 of a step, Gaussian smearing of 0.02 eV and a dipole correction. Each gas is one molecule in a box, at the same cutoff. The PAW datasets are VASP's Al, H_GW, N_GW_new and Si, whose projectors are applied in real space on slabs. Structures were converged on r²SCAN+rVV10's own forces, to 0.03 eV/Å unless a doubt says otherwise, by our optimiser, in which a learned potential only chooses the next point. Each energy is then a single point from a fresh start, with its total moment held at a whole number. Where a closed shell on a slab had orbitals that polarise easily, or a narrow gap, a start with opposed moments was tried too, and a triplet if that won, if the gap was narrow or, in r²SCAN+rVV10, if one atom had filled and empty levels close together. A molecule with a small gap was tried at other total moments. Other methods began from r²SCAN+rVV10's moments, and on a slab kept an open shell's total. The lowest state is given, and that search can miss a lower one. The values in HSE06-D3(BJ), rev-vdW-DF2 and RPBE are such single points on r²SCAN+rVV10's structures, and not those methods' own minima or saddles. RPBE has no dispersion term, so can put a state that dispersion binds, as it does a large adsorbed molecule, far too high. Short launches in RPBE start each run, seed its spins, and print the charges of r²SCAN+rVV10's orbitals, which they then hold still. Their energies and forces, of which VASP can warn, aren't used.", "search": "Paths were searched with the potential PET-MAD (PET-MAD-S 1.6, learned from r²SCAN without spin), with D3(BJ) added. From 3 choices of reacting atoms it relaxed 102 poses with the bonds half made, tried to climb from 8 of them to saddles, and drove the bonds from 10 other starts, and found 7 paths, repeats included. 2 of the lowest paths were then tried in DFT. A path, or another reaction altogether, may exist.", "zero_point_terms": "They are harmonic, from the vibrations of 10 atoms at and around the reacting bonds, with all the others held. Each is for r²SCAN+rVV10's own states, and needn't suit a method whose value is between others. DFT's are from central differences of 0.03 Å, which soften the turning of an X–H, so that a free H₂'s or HF's reads up to about 200i cm⁻¹. "}, "known_errors": ["This sort of step hasn't been checked against measurements. Where 17 of our saddles' energies from the gas were set against experiments, mostly for small molecules on silicon and metals, r²SCAN+rVV10 was off by 0.38 eV on average (70% of their mean size), and too low in 16. On the same structures the error was 0.30 eV (55%) in rev-vdW-DF2, 0.28 eV (51%) in RPBE. These checks, and any counts of repeated searches, are from calculations in our DFT code, another code. On our DFT code's structures for 81 cases, VASP's barriers and energies differed from that code's by a mean 0.016 eV in r²SCAN+rVV10 (1.4% of their mean size), by 0.009 eV or less in HSE06-D3(BJ) and RPBE (under 1%), and by 0.031 eV in rev-vdW-DF2 (3%). In the 38 quickest of 64 cases that were repeated whole, r²SCAN+rVV10's values differed by a median 0.013 eV (1%). But three of those searches ended with another path or site, and had values up to fourfold, or 1.5 eV, apart.", "In 94 random steps of this kind, a second search with two to four times the tries found a path more than 0.1 eV lower, or one with no barrier, in 6, where barriers averaged 1.0 eV. Six slower ones hadn't ended, and neither search can find a mechanism that wasn't among its routes.", "In our DFT code, a finer k-mesh moved barriers and reaction energies by under 0.01 eV on average (under 1%), and by 0.17 eV at most.", "Energies are electronic ones, extrapolated to no smearing, with no zero-point, thermal or entropy terms and no spin–orbit coupling. They hold for this slab and coverage, and the slab's size wasn't varied for this case."], "reacting_bonds": {"where_the_product's_search_began": "the group's H leaves with the other site's H", "bonds_to_form": ["H115–H113"], "bonds_to_break": ["Si114–H115", "Al2–H113"]}, "outcome": "No path for this step was found, so the barrier is unknown. One search ended thus: “It reacted in another way first.” The product is the lowest that a separate search with the potential found, relaxed by DFT.", "values": [{"quantity": "barrier", "definition": "No path was found.", "eV": null}, {"quantity": "reaction energy", "definition": "The energy of the products apart less that of the surface before the step. It's negative where the step releases energy.", "eV": {"r²SCAN+rVV10": 1.58, "HSE06-D3(BJ)": 1.55, "rev-vdW-DF2": 1.37, "RPBE": 1.12}, "agreement": "The slab's 3 methods with dispersion agree on the sign, and span 0.21 eV, or 13% of r²SCAN+rVV10's value. RPBE, without dispersion, has the same sign as r²SCAN+rVV10.", "zero_point_term_to_add_eV": {"r²SCAN+rVV10": -0.17}}], "notes": ["HSE06-D3(BJ)'s exact exchange is on VASP's coarser grid (PRECFOCK = Fast). "], "states": {"about": "All of these are r²SCAN+rVV10's, unless a key names another method. An atom's number is its place in the cell, and a bonded neighbour is any atom within about 1.3 times the sum of the covalent radii, which at a saddle can be a mere contact. Energies count from the surface before the step, with any arriving gas far away. Stiff vibrations are the harmonic ones above 1300 cm⁻¹, of the atoms around the reacting bonds alone. A slab's gap and edges are those of the whole thin slab at its k-points, surface states and underside included, so they aren't the material's own. Those points omit Γ, so they can overstate even the slab's gap, and serve only to compare states. Where a molecule has no bound empty level, its LUMO is a state of its box. The dipole is the whole cell's, and is positive where its positive end is on top. Bader's charges are from VASP's smooth valence density, in basins that critic2 found, and in tests lay up to 0.23 e from those of our DFT code (about 6% of Si's, and 10% of H's). ", "in_order": [{"state": "the surface before the step", "is": "a minimum", "energy_eV": 0.0, "lengths_Å": {"H115–H113": 4.35, "Si114–H115": 1.57, "Al2–H113": 1.61}, "stiff_vibrations_per_cm": [1795, 1834, 2258, 2275], "bonded_neighbours_Å": {"Al2": "H113 1.61, N22 1.88, N23 1.88, N6 1.96", "H113": "Al2 1.61", "Si114": "H116 1.47, H117 1.47, H115 1.57, N6 1.72", "H115": "Si114 1.57, Al10 1.89"}, "bader_charges_e": {"Al2": 2.37, "H113": -0.74, "Si114": 2.72, "H115": -0.76}, "gap_eV": {"r²SCAN+rVV10": 3.28, "HSE06-D3(BJ)": 4.05}, "band_edges_from_the_vacuum_eV": {"r²SCAN+rVV10": {"highest_filled": -5.62, "lowest_empty": -2.34}, "HSE06-D3(BJ)": {"highest_filled": -6.12, "lowest_empty": -2.08}}, "dipole_e_Å": 0.91}, {"state": "the surface after the step", "is": "a minimum", "stiff_vibrations_per_cm": [2149, 2153], "bonded_neighbours_Å": {"Al2": "N22 1.82, N23 1.82, N6 1.83", "Si114": "H116 1.49, H117 1.49, N6 1.85, Al10 2.52"}, "bader_charges_e": {"Al2": 2.35, "Si114": 1.38}, "gap_eV": {"r²SCAN+rVV10": 2.7, "HSE06-D3(BJ)": 3.41}, "band_edges_from_the_vacuum_eV": {"r²SCAN+rVV10": {"highest_filled": -5.44, "lowest_empty": -2.74}, "HSE06-D3(BJ)": {"highest_filled": -5.85, "lowest_empty": -2.43}}, "dipole_e_Å": 0.83, "other_bonds_since_the_reactants": "Al10–Si114 formed"}, {"state": "the leaving gas", "is": "a molecule of H₂", "lengths_Å": {"H115–H113": 0.74}, "stiff_vibrations_per_cm": [4378], "bonded_neighbours_Å": {"H113": "H115 0.74", "H115": "H113 0.74"}, "bader_charges_e": {"H113": -0.03, "H115": 0.03}, "homo_lumo_gap_eV": {"r²SCAN+rVV10": 10.86, "HSE06-D3(BJ)": 11.47}}]}, "structures": {"about": "Positions in Å of the reacting groups and the atoms that hold them, with the vacuum along +z. The slab is periodic in its plane, so two bonded atoms may be printed a cell apart. The minima and saddles are r²SCAN+rVV10's.", "the surface before the step": "Al2 4.66 2.42 13.84; N6 4.66 4.38 13.77; Al10 4.66 7.54 13.63; N22 3.13 1.87 12.89; N23 6.18 1.87 12.89; H113 4.66 2.21 15.44; Si114 4.66 4.99 15.38; H115 4.66 6.56 15.24; H116 3.42 4.78 16.16; H117 5.89 4.78 16.16", "the surface after the step": "Al2 4.66 2.56 13.54; N6 4.66 4.37 13.82; Al10 4.66 7.47 13.83; N22 3.12 1.86 12.88; N23 6.20 1.86 12.88; Si114 4.66 5.44 15.33; H116 3.47 5.01 16.14; H117 5.84 5.01 16.14"}, "run_times": ["relaxations with the learned potential PET-MAD and D3(BJ) (117 atoms): 45 s on 8 vCPUs (AMD EPYC).", "search for the step's paths with the learned potential PET-MAD and D3(BJ) (117 atoms): 1,629 s on 16 vCPUs (AMD EPYC).", "r²SCAN+rVV10 relaxation in VASP, with the learned potential PET-MAD choosing the steps, 2 runs (115 to 117 atoms): 505 to 1,403 s each on 32 vCPUs (AMD EPYC, Intel Xeon).", "r²SCAN+rVV10 single point in VASP, after a rough start in RPBE, 3 runs (115 to 117 atoms): 406 to 1,757 s each on 32 vCPUs (AMD EPYC, Intel Xeon).", "r²SCAN+rVV10 search for saddles and their ends in VASP, with the learned potential PET-MAD choosing the steps (117 atoms): 86,235 s on 32 vCPUs (AMD EPYC).", "search for the lowest product with the learned potential PET-MAD and D3(BJ) (117 atoms): 134 s on 16 vCPUs (Intel Xeon).", "r²SCAN+rVV10 relaxation of a molecule in VASP, with the learned potential PET-MAD choosing the steps (2 atoms): 105 s on 8 vCPUs (AMD EPYC).", "r²SCAN+rVV10 single point of a molecule in VASP, after a rough start in RPBE (2 atoms): 115 s on 8 vCPUs (AMD EPYC).", "rev-vdW-DF2 single point of a molecule in VASP, after a rough start in RPBE (2 atoms): 36 s on 8 vCPUs (Intel Xeon).", "RPBE single point of a molecule in VASP, after a rough start in RPBE (2 atoms): 17 s on 8 vCPUs (AMD EPYC).", "HSE06-D3(BJ) single point of a molecule in VASP, after a rough start in RPBE (2 atoms): 19 s on 8 vCPUs (Intel Xeon).", "rev-vdW-DF2 single point in VASP, after a rough start in RPBE, 2 runs (115 to 117 atoms): 345 to 405 s each on 16 vCPUs (AMD EPYC).", "RPBE single point in VASP, after a rough start in RPBE, 2 runs (115 to 117 atoms): 251 to 272 s each on 16 vCPUs (AMD EPYC).", "HSE06-D3(BJ) single point in VASP, after a rough start in RPBE, 2 runs (115 to 117 atoms): 1,432 to 1,953 s each on 32 vCPUs (AMD EPYC, Intel Xeon).", "r²SCAN+rVV10 force constants by finite differences in VASP, 2 runs (115 to 117 atoms): 5,219 to 9,315 s each on 32 vCPUs (AMD EPYC).", "r²SCAN+rVV10 force constants by finite differences in VASP (2 atoms): 285 s on 8 vCPUs (AMD EPYC)."]}